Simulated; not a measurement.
{"formula": "Li2ZrTeO6", "space_group": "R3", "property": "Seebeck coefficient against doping and temperature", "of": {"carriers": "holes"}, "method": {"name": "Boltzmann equation at a constant relaxation time, on HSE06's bands with spin–orbit coupling, as our own script fitted them to its levels and r²SCAN's", "program": "The DFT code and BoltzTraP2 26.3.1", "known_error": "In our only tests with gaps over 1 eV in r²SCAN, on three oxides and TiCoSb, whose gaps reach 2.2 eV, it fell short of all 14 measured coefficients, typically by a third."}, "notes": ["BoltzTraP2 interpolated the bands from 337 k-points that symmetry leaves distinct, and misses further points near the edges by about 3 meV.", "Each mass is that of one parabolic band with as many holes and the same conductivity or Seebeck coefficient.", "The values without an axis are for grains of all orientations side by side.", "While one sign of carrier conducts, the coefficient depends on how the relaxation time changes with energy, and not on its length. The second set of values has scattering in proportion to the density of states, which in doped crystals missed measurements by more, nearly always falling short, and sometimes had the wrong sign.", "Doping only moves the Fermi level in the static crystal's bands, which is crude at 10²¹ per cm³. Phonon drag and polarons are left out, and whether the crystal can be so doped or so heated isn't calculated.", "The remaining notes are on the crystal's structure and ground state.", "The gap in r²SCAN is typically 20 to 30% too narrow, by our tests."], "caution": "Some of these results are doubtful; see the notes after them.", "structure": {"cell": {"a": 5.167, "c": 13.898}, "sites": [["Li", "3a", 0, 0, 0], ["Li", "3a", 0, 0, 0.5111], ["Zr", "3a", 0, 0, 0.7254], ["Te", "3a", 0, 0, 0.2211], ["O", "9b", 0.0359, 0.7083, 0.2951], ["O", "9b", 0.048, 0.3608, 0.8025]], "relaxed_in": "r²SCAN", "starting_structure": "a measured one from the Crystallography Open Database"}, "values": {"net_doping_per_cm3": [1e+18, 1e+19, 1e+20, 1e+21], "seebeck_coefficient_microvolt_per_K": {"300 K": [774, 575, 377, 183], "600 K": [850, 652, 454, 258], "900 K": [894, 696, 498, 301]}, "seebeck_coefficient_with_scattering_by_density_of_states_microvolt_per_K": {"300 K": [733, 535, 337, 145], "600 K": [811, 612, 414, 219], "900 K": [863, 665, 467, 271]}, "seebeck_coefficient_by_axis_microvolt_per_K": {"a": {"300 K": [772, 574, 376, 182], "600 K": [852, 654, 456, 261], "900 K": [898, 699, 501, 304]}, "c": {"300 K": [776, 577, 379, 185], "600 K": [847, 649, 451, 254], "900 K": [890, 692, 494, 296]}}, "conductivity_over_relaxation_time_1e18_per_ohm_m_s": {"300 K": [0.0084, 0.084, 0.84, 7.7], "600 K": [0.0058, 0.058, 0.57, 5.5], "900 K": [0.0044, 0.044, 0.44, 4.3]}, "conductivity_over_relaxation_time_by_axis_1e18_per_ohm_m_s": {"a": {"300 K": [0.0072, 0.072, 0.72, 6.6], "600 K": [0.0049, 0.049, 0.49, 4.7], "900 K": [0.0039, 0.039, 0.38, 3.7]}, "c": {"300 K": [0.011, 0.11, 1.1, 10], "600 K": [0.0074, 0.074, 0.74, 7.0], "900 K": [0.0056, 0.056, 0.56, 5.4]}}, "fermi_level_below_the_valence_band_top_eV": {"300 K": [-0.18, -0.12, -0.06, 0.01], "600 K": [-0.41, -0.29, -0.17, -0.05], "900 K": [-0.66, -0.49, -0.31, -0.12]}, "conductivity_mass_in_electron_masses": {"300 K": [3.3, 3.3, 3.4, 3.6], "600 K": [4.9, 4.9, 4.9, 5.2], "900 K": [6.3, 6.3, 6.4, 6.6]}, "seebeck_mass_in_electron_masses": {"300 K": [8.8, 8.8, 8.7, 8.3], "600 K": [7.9, 7.9, 7.9, 7.8], "900 K": [7.4, 7.4, 7.4, 7.4]}, "highest_power_factor_over_relaxation_time_1e10_W_per_m_K2_s": {"300 K": 26, "600 K": 36, "900 K": 39}, "doping_at_that_power_factor_per_cm3": {"300 K": 1e+21, "600 K": 1e+21, "900 K": 1e+21}, "seebeck_coefficient_at_that_power_factor_microvolt_per_K": {"300 K": 183, "600 K": 258, "900 K": 301}, "gap_of_these_bands_eV": 4.87}, "ground_state": {"method": "r²SCAN", "program": "dft", "energy_above_hull_meV_per_atom": 0, "magnetic_order": "none"}, "notes_on_the_results": {"notes": ["The bands are r²SCAN's, corrected by a fit to HSE06's own levels at 50 k-points. Near the edges the fit misses a point that is left out of it by about 2 meV, on average.", "The bands have a gap of 4.87 eV, against a gap of 3.75 eV in r²SCAN with spin–orbit coupling.", "Within 0.3 eV of their top, the valence bands have maxima at the zone-boundary point k = (0.5, 0, 0.5) (3 valleys), at Γ (one valley, 0.10 eV lower), at the zone-boundary point k = (0.5, 0, 0.5) (3 valleys, 0.25 eV lower) and at a point near k = (0.31, −0.24, 0.23) (6 valleys, in one spin–orbit branch, 0.29 eV lower). Here k is in the reciprocal axes of the conventional cell. Valleys with a barrier of under 15 meV between them count as one. Where the coupling parts the spins, a valley that is named for a point may lie beside it.", "The highest power factor is sought among the dopings of 10¹⁷ to 10²¹ per cm³ that give the coefficient the carriers' own sign, and leave the Fermi level within 0.5 eV of the gap. At 300, 600 and 900 K it is still rising at one of those limits.", "The remaining notes are on the crystal's structure and ground state.", "The crystal's relaxation moved far from the starting structure."]}, "run_times": {"this_property": ["r²SCAN+SOC single point with band energies, 7 runs (10 atoms, 98 k-points): from 6 s (bands at 8 k-points) to 23 s (bands at 117 k-points) on 16 vCPUs (AMD EPYC), summing to 80 s.", "Gaussian-process model of a hybrid's correction to the bands, 3 runs: 2 to 4 s each on 4 vCPUs (Intel Xeon), summing to 9 s.", "HSE06+SOC single point with band energies, 2 runs (10 atoms, 4×4×4 k-mesh, light settings): 87 s (bands at 16 k-points) and 2.0 min (bands at 20 k-points) on 16 vCPUs (AMD EPYC).", "BoltzTraP2, band interpolation and Boltzmann transport (10 atoms, 18 bands, 337 irreducible k-points): 13 s on 4 vCPUs (Intel Xeon).", "BoltzTraP2, band interpolation and search for valleys (10 atoms, 18 bands, 337 irreducible k-points): 5 s on 4 vCPUs (Intel Xeon).", "Together these used 79 vCPU-minutes."]}}